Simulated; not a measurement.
{"formula": "Ti6NbIn", "space_group": "Pm-3", "property": "orbital make-up of the electronic states", "method": {"name": "r²SCAN, with Löwdin's projections of the states", "program": "our DFT code", "known_error": "In our tests on 61 crystals, our DFT code and VASP agreed within 0.05 eV on a centre and 1 point on a share nine times in ten, but another choice of orbitals often changes a share by 10 to 60% of itself, and typically moves a centre by 0.1 eV, or by 0.3 for an early metal's d and 0.7 for a metal's p."}, "notes": ["Our DFT code projects the states on free atoms' orbitals, made orthogonal by Löwdin's method, and our own script averages over energy, so counts and shares are approximate.", "A shell's centre is the mean energy of the middle 80% of its filled states, over all its element's atoms, and its marks are the means around their 10% and 90% points. Its count includes its share of the bonds, so a formally empty shell has one too.", "Energies are from the Fermi level, and states are counted down to −17 eV. A shell may have gaps between its marks, so its centre is a mean and needn't be a level. Weight in a distant band can pull a mark far out, and the centre too.", "Densities of states are of both spins, and are converged to about 5%, except beside narrow peaks and in dips. Those at the Fermi level are averaged over about 0.1 eV, so beside a steep edge they take in its tail.", "The rest of the states lies in shells that aren't named, such as most elements' outer s, or in no orbital, as between the atoms. Most metals' empty p shells aren't projected on, so their neighbours' counts and shares take in part of that weight.", "These states are calculated without spin–orbit coupling, which would split In 5p.", "The remaining notes are on the crystal's structure and ground state.", "r²SCAN can give a metal moments that are too large, or that the real one lacks, and can choose the wrong order."], "caution": "The crystal's structure or ground state is in some doubt; see the notes after the results.", "structure": {"cell": {"a": 5.233}, "sites": [["Ti", "6f", 0.2486, 0, 0.5], ["Nb", "1a", 0, 0, 0], ["In", "1b", 0.5, 0.5, 0.5]], "relaxed_in": "r²SCAN", "starting_structure": "a calculated one from the Alexandria database"}, "values": {"filled_shells": {"Ti 3d": {"electrons_per_atom": 2.9, "centre_eV": -1.15, "lower_mark_eV": -2.7, "upper_mark_eV": -0.3}, "Nb 4d": {"electrons_per_atom": 4.5, "centre_eV": -1.45, "lower_mark_eV": -2.6, "upper_mark_eV": -0.5}, "In 5s": {"electrons_per_atom": 1.2, "centre_eV": -6.38, "lower_mark_eV": -7.3, "upper_mark_eV": -3.3}, "In 5p": {"electrons_per_atom": 2.9, "centre_eV": -2.41, "lower_mark_eV": -4.2, "upper_mark_eV": -0.8}}, "states_at_the_fermi_level_per_eV_per_atom": 1.09, "mean_states_per_eV_per_atom_in_ranges_from_the_fermi_level": {"−1.5 to 0 eV": 1.38, "−0.3 to 0 eV": 1.14, "0 to 0.3 eV": 1.15, "0 to 1.5 eV": 1.12}, "shares_at_the_fermi_level_percent": {"Ti 3d": 77, "Nb 4d": 8, "In 5p": 2, "the rest": 12}, "states_at_the_fermi_level_per_eV_per_atom_of_its_element": {"Ti 3d": 1.12, "Nb 4d": 0.74, "In 5s": 0.031, "In 5p": 0.22}}, "ground_state": {"method": "r²SCAN", "program": "our DFT code", "energy_above_hull_meV_per_atom": 62, "magnetic_order": "antiferromagnetic"}, "notes_on_the_results": {"notes": ["Within 1.5 eV of the Fermi level the density of states, per eV and atom and averaged over about 0.1 eV, is highest (1.86) at −1.20 eV. It stays above half of that from −1.38 to +0.83 eV. Within 1.5 eV of the Fermi level it is lowest (0.75) at the upper end of that range.", "The remaining notes are on the crystal's structure and ground state.", "In its magnetic order, a distortion strains the crystal by up to 0.4% and shifts atoms by up to 0.02 Å, which is averaged out in the structure that is given."]}, "run_times": {"this_property": ["Our DFT code, r²SCAN single point with density of states (16 atoms, 6×6×6 k-mesh, 11×11×11 k-mesh for the density of states, spin-polarised): 69 s on 16 vCPUs (AMD EPYC)."]}}